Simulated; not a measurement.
{"formula": "LaSc2Mg", "space_group": "Immm", "property": "a calculation that gave no result", "of": {"calculation": "magnetocrystalline anisotropy", "settings": {"functional": "r2SCAN", "self-consistent": false}}, "method": {"name": "magnetocrystalline anisotropy, for the crystal as relaxed in r²SCAN", "program": "dft"}, "caution": "The crystal's structure or ground state is in some doubt; see the notes after the results.", "structure": {"cell": {"a": 3.626, "b": 5.561, "c": 10.946}, "sites": [["La", "2a", 0, 0, 0], ["Sc", "4j", 0.5, 0, 0.2729], ["Mg", "2c", 0.5, 0.5, 0]], "relaxed_in": "r²SCAN", "starting_structure": "a calculated one from the Alexandria database"}, "ground_state": {"method": "r²SCAN", "program": "dft", "energy_above_hull_meV_per_atom": 97, "magnetic_order": "antiferromagnetic"}, "notes_on_the_results": {"notes": ["The anisotropy is not settled, since the spins' response to spin–orbit coupling could not be solved.", "The remaining notes are on the crystal's structure and ground state.", "Only some starts reach its moments, and DFT often gives such a metal moments that the real one lacks, so this one's may not be real."]}, "run_times": {"this_calculation": ["r²SCAN single point with force-theorem magnetic anisotropy, stopped by an error (8 atoms, 216 k-points, spin-polarised): 79 s on 16 vCPUs (Intel Xeon)."]}}